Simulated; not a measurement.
{"formula": "C20H24Br2N8O6S2", "space_group": "P-1", "property": "refractive index and optical absorption", "method": {"name": "r²SCAN+rVV10 by independent particles, moved to HSE06's gap, without excitons, local fields, phonons or spin–orbit coupling", "program": "dft", "known_error": "In our tests on three crystals of molecules or rare-gas atoms the refractive index was 6 to 9% too high, partly because their relaxed cells are denser than the measured ones."}, "notes": ["Local fields, which are strong in a molecule or a molecular ion, would lower the index most along its bonds, and can halve the birefringence, though they hardly changed a carbonate's.", "The onsets rest on HSE06's gap, which is too narrow in such crystals, and leave out excitons, which lower a real edge and so take back much of that error, or reverse it. In our two tests, that gap lay 0.3 and 0.4 eV above the measured edge of absorption.", "Coordinates of k are in the reciprocal axes of the conventional cell.", "The remaining notes are on the crystal's structure and ground state.", "In a crystal of molecules, the gap in r²SCAN+rVV10 was typically 35 to 45% narrower than by G₀W₀ in our tests."], "caution": "Some of these results are doubtful; see the notes after them.", "structure": {"cell": {"a": 6.195, "b": 7.158, "c": 14.878, "alpha": 90.9, "beta": 101.46, "gamma": 92.41}, "sites": [["C", "2i", 0.0334, 0.2247, 0.2398], ["C", "2i", 0.0656, 0.1566, 0.1565], ["C", "2i", 0.1045, 0.9486, 0.9011], ["C", "2i", 0.1685, 0.8122, 0.734], ["C", "2i", 0.2788, 0.5435, 0.9811], ["C", "2i", 0.3048, 0.9858, 0.8741], ["C", "2i", 0.337, 0.9182, 0.79], ["C", "2i", 0.3751, 0.4768, 0.9108], ["C", "2i", 0.4043, 0.5656, 0.0692], ["C", "2i", 0.4309, 0.7698, 0.4077], ["H", "2i", 0.1078, 0.5793, 0.9661], ["H", "2i", 0.1635, 0.3078, 0.2841], ["H", "2i", 0.1699, 0.9146, 0.4304], ["H", "2i", 0.1735, 0.5768, 0.403], ["H", "2i", 0.2186, 0.1865, 0.1336], ["H", "2i", 0.2674, 0.3251, 0.5985], ["H", "2i", 0.2739, 0.0845, 0.5801], ["H", "2i", 0.2782, 0.4584, 0.8419], ["H", "2i", 0.3848, 0.048, 0.4009], ["H", "2i", 0.4347, 0.0654, 0.9202], ["H", "2i", 0.4308, 0.486, 0.4081], ["H", "2i", 0.4917, 0.9463, 0.7684], ["O", "2i", 0.0764, 0.8459, 0.5585], ["O", "2i", 0.1156, 0.5311, 0.6188], ["O", "2i", 0.4402, 0.7396, 0.6268], ["N", "2i", 0.0908, 0.0185, 0.9885], ["N", "2i", 0.3097, 0.9204, 0.405], ["N", "2i", 0.3392, 0.5995, 0.4112], ["N", "2i", 0.3564, 0.2098, 0.5953], ["S", "2i", 0.203, 0.7251, 0.6261], ["Br", "2i", 0.2722, 0.6593, 0.1647]], "relaxed_in": "r²SCAN+rVV10", "starting_structure": "a measured one from the Crystallography Open Database"}, "values": {"refractive_index_at_long_wavelengths": 1.77, "electronic_permittivity": 3.13, "refractive_index_at_589_nm": 1.83, "refractive_index_at_589_nm_by_polarisation": {"at 27° from b": 1.59, "at 36° from a": 1.77, "at 28° from c": 2.1}, "birefringence_at_long_wavelengths": 0.402, "birefringence_at_589_nm": 0.512, "abbe_number": 14, "onset_of_direct_absorption_at_1_per_μm_eV": 3.27, "onset_above_band_gap_eV": 0.08, "onset_of_direct_absorption_at_10_per_μm_eV": 3.65, "direct_absorption_at_589_nm_per_μm": 0, "efficiency_of_an_ideal_solar_cell_0.5_μm_thick_by_direct_absorption_percent": 1.3}, "ground_state": {"method": "r²SCAN+rVV10", "program": "dft", "energy_above_hull_meV_per_atom": 221, "magnetic_order": "none"}, "notes_on_the_results": {"notes": ["Every transition is moved up by 1.15 eV, which makes the least direct gap 3.23 eV, as in HSE06. The band gap in HSE06 is 3.19 eV, and without phonons nothing is absorbed between the two.", "The transition across r²SCAN+rVV10's least direct gap, at the zone-boundary point k = (0.5, 0, −0.5), is forbidden or nearly so: its Kane energy 2|p|²/m is under 0.01 eV. The first transition at that point whose mean Kane energy is 1 eV or more lies 0.45 eV higher.", "Some polarisation reaches 1 per μm at 3.23 eV, but from 3.39 to 3.60 eV none does, and only at 5.28 eV do they all. The first polarisation lies at 32° from a and the last at 12° from b, 71° apart. In between, the strongest absorption falls back to 0.00 per μm, at 4.05 eV.", "Up to 10 eV, the mean ε₂, smoothed by 0.1 eV, has 6 peaks, of which the lowest in energy and the most prominent are 5.8 at 3.8 eV, 2.9 at 5.7 eV, 3.0 at 6.5 eV and 2.2 at 9.4 eV.", "Sunlight (AM1.5G) offers 1.1 mA/cm² above the band gap of 3.19 eV, of which a film 500 nm thick on a mirror, with no reflection at its front, absorbs 0.5. With only the radiative loss of a perfect absorber with that gap, a film's efficiency would be 1.3%.", "A weaker band lies below the main absorption, and the onset at 1 per μm may be either's.", "The remaining notes are on the crystal's structure and ground state.", "Its volume ends 5% smaller than in the measured structure from which it began. The calculation leaves out thermal and zero-point expansion."]}, "run_times": {"this_property": ["HSE06 single point with band energies (62 atoms, 16 k-points, bands at 4 k-points): 55 s on 32 vCPUs (Intel Xeon).", "r²SCAN+rVV10 single point with independent-particle optics (62 atoms, 30 k-points, 257 bands, k·p interpolation between the k-points): 45 s on 16 vCPUs (AMD EPYC).", "r²SCAN+rVV10 single point with independent-particle optics (62 atoms, 30 k-points, 1 k-point for the optics, 81 empty bands): 35 s on 16 vCPUs (AMD EPYC).", "Together these used 51 vCPU-minutes."]}}